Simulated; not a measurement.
{"formula": "Mg2Pt5Cu", "space_group": "I4/mmm", "property": "relaxed structure and formation energy", "method": {"name": "r²SCAN", "program": "our DFT code", "known_error": "On alloys and other crystals with few anions or none in our tests, it missed measured formation enthalpies by 0.05 eV per atom and volumes by 1.5% on average. Its competing phases and elements may have used any of our builds. Put on one zero, their energies agreed within 0.13 meV per atom in nine of ten, but about one magnetic run in fifty ended in another state."}, "notes": ["A learned potential took the relaxation's first steps, and DFT finished it. No distortion of lower symmetry was looked for, except any that an order of spins or orbitals brings, so the crystal may be unstable against one.", "The values with spin–orbit coupling rest on a further run, with no atom moved. All the others leave it out. In our tests on six compounds, our DFT code and VASP differed by 0.01 eV per atom on average in the coupling's effect on the formation energy.", "The hull is built from a list of measured and predicted phases of these elements, in the same method. Most of those were relaxed by a learned potential and then loosely by DFT, which in a few left the potential's cell as it was.", "In our tests the cohesive energies of 22 transition metals missed by 0.4 eV per atom on average, and a compound carries its elements' errors in proportion.", "The states at the Fermi level are averaged over about 0.1 eV.", "A label such as Pt1 counts that element's sites, in the structure's order.", "The formation energy is relative to hcp Mg, fcc Pt and fcc Cu.", "Our list of phases has no other structure of this formula, so none was compared."], "structure": {"cell": {"a": 5.572, "c": 7.637}, "sites": [["Mg", "4c", 0, 0.5, 0], ["Pt", "2a", 0, 0, 0], ["Pt", "8f", 0.25, 0.25, 0.25], ["Cu", "2b", 0, 0, 0.5]], "relaxed_in": "r²SCAN", "before_relaxation": {"source": "a guess, made by putting other elements into another crystal's structure, and relaxing or resizing it with learned potentials", "space_group": "I4/mmm", "cell": {"a": 5.608, "c": 7.537}, "sites": [["Mg", "4c", 0, 0.5, 0], ["Pt", "2a", 0, 0, 0], ["Pt", "8f", 0.25, 0.25, 0.25], ["Cu", "2b", 0, 0, 0.5]]}}, "values": {"formation_energy_eV_per_atom": -0.605, "energy_above_hull_meV_per_atom": 0, "cohesive_energy_eV_per_atom": 5.07, "band_gap_eV": 0.0, "states_at_fermi_level_per_eV_per_atom": 0.56, "unenhanced_sommerfeld_coefficient_mJ_per_K2_per_mol_of_atoms": 1.32, "density_g_per_cm3": 15.23, "volume_Å3_per_atom": 14.82, "magnetic_order": "none", "formation_energy_with_spin_orbit_eV_per_atom": -0.579, "band_gap_with_spin_orbit_eV": 0.0, "states_at_fermi_level_with_spin_orbit_per_eV_per_atom": 0.55, "dimensions_of_bonding": 3, "is_polar": false, "nearest_neighbours_Å": {"Mg–Pt": 2.74, "Pt–Cu": 2.74, "Pt–Pt": 2.74}, "neighbours": {"Mg": "10 Pt (8 at 2.74 and 2 at 2.79 Å) and 2 Cu at 2.79 Å [cuboctahedron]", "Pt1": "8 Pt at 2.74 Å and 4 Mg at 2.79 Å [cuboctahedron]", "Pt2": "6 Pt (2 at 2.74 and 4 at 2.79 Å), 4 Mg at 2.74 Å and 2 Cu at 2.74 Å [cuboctahedron]", "Cu": "8 Pt at 2.74 Å and 4 Mg at 2.79 Å [cuboctahedron]"}, "shortest_distances_of_other_pairs_Å": {"Mg–Mg": 3.82}, "lowest_mixture_of_other_formulas": [{"formula": "MgPt3", "space_group": "Pm-3m", "share_of_atoms": 0.5, "formation_energy_eV_per_atom": -0.625, "structure_is_from": "the Materials Project"}, {"formula": "MgPt2Cu", "space_group": "P4/mmm", "share_of_atoms": 0.5, "formation_energy_eV_per_atom": -0.576, "structure_is_from": "OQMD"}], "energy_above_that_mixture_meV_per_atom": -4}, "notes_on_the_results": {"notes": ["The relaxed crystal is itself among the listed phases, one built by analogy with a form of LiMg₂Pt₅.", "No lower state came from starting with parallel spins."]}, "run_times": {"relaxation_and_ground_state": ["The learned potential PET-MAD, first guess at the structure, which DFT may not use (8 atoms): 15 s on 4 vCPUs (AMD EPYC).", "Our DFT code, r²SCAN single point, 5 runs (8 atoms): from 6 s (7×7×7 k-mesh, light settings) to 12 s (9×9×9 k-mesh) on 4 vCPUs (AMD EPYC), summing to 48 s.", "Our DFT code, r²SCAN relaxation (8 atoms, 7×7×7 k-mesh, 5 steps): 13 s on 4 vCPUs (AMD EPYC).", "Our DFT code, r²SCAN relaxation (8 atoms, 9×9×9 k-mesh, 4 steps): 11 s on 16 vCPUs (AMD EPYC).", "Our DFT code, r²SCAN single point with band energies (8 atoms, 7×7×7 k-mesh, bands at 163 k-points): 16 s on 4 vCPUs (AMD EPYC).", "Our DFT code, r²SCAN single point with density of states (8 atoms, 6×6×6 k-mesh, 12×12×12 k-mesh for the density of states): 17 s on 4 vCPUs (AMD EPYC).", "Our DFT code, r²SCAN+SOC single point with density of states (8 atoms, 6×6×6 k-mesh, 12×12×12 k-mesh for the density of states): 17 s on 16 vCPUs (AMD EPYC).", "Together these used 15 vCPU-minutes."]}}